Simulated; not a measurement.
{"formula": "Zr2Sb", "space_group": "I4/mmm", "property": "electric field gradients and quadrupole couplings", "method": {"name": "r²SCAN", "program": "dft", "known_error": "In our tests on 74 crystals, 83 quadrupole couplings of various elements lay typically 10% from the measured ones, and within 25% four times in five, though small ones can be far off."}, "notes": ["The gradients are for atoms at rest. Vzz is the tensor's principal value of largest size. A coupling is the size of eQVzz/h, for the isotope's tabulated quadrupole moment Q (Stone, IAEA, INDC(NDS)-0833, 2021). A site's number counts its element's sites in the structure's order.", "Spin–orbit coupling is left out, which can move the gradients at and beside Sb. In our tests it moved some heavy elements' by next to nothing, and Bi's in Bi₂Se₃ by over half."], "caution": "Some of these results are doubtful; see the notes after them.", "structure": {"cell": {"a": 4.134, "c": 15.932}, "sites": [["Zr", "4c", 0, 0.5, 0], ["Zr", "4e", 0, 0, 0.177], ["Sb", "4e", 0, 0, 0.3615]], "relaxed_in": "r²SCAN", "starting_structure": "a calculated one from the Materials Project"}, "values": {"sites": {"Zr1": {"Vzz_1e21_V_per_m2": 3.31, "asymmetry": 0.87, "isotope": "91Zr", "quadrupole_coupling_size_MHz": 14.1, "highest_NQR_line_MHz": 3.8}, "Zr2": {"Vzz_1e21_V_per_m2": -8.69, "asymmetry": 0.0, "isotope": "91Zr", "quadrupole_coupling_size_MHz": 37.0, "highest_NQR_line_MHz": 11.1}, "Sb": {"Vzz_1e21_V_per_m2": -1.86, "asymmetry": 0.0, "Vzz_axis": "along c (towards a neighbouring Zr)", "isotope": "121Sb", "quadrupole_coupling_size_MHz": 24.4, "highest_NQR_line_MHz": 7.33}}}, "ground_state": {"method": "r²SCAN", "program": "dft", "energy_above_hull_meV_per_atom": 0, "magnetic_order": "none"}, "notes_on_the_results": {"notes": ["By Löwdin's projections, Sb's p orbital along the axis of Vzz holds 1.27 electrons, and the two across it 1.25 each on average. These counts move charge from anions to cations, so they compare only between sites with like neighbours, and to about 0.03 electron. So small an imbalance says little about the gradient.", "At Zr1 and Zr2, a coarser mesh of k-points may change the gradient by up to a quarter, or by 0.04 × 10²¹ V/m² where it is small.", "Where the asymmetry is near 1, Vzz's sign and axis say little."]}, "run_times": {"this_property": ["r²SCAN single point with electric field gradients (6 atoms, 3,087 k-points): 6 s on 16 vCPUs (AMD EPYC).", "r²SCAN single point with electric field gradients (6 atoms, 1,600 k-points): 7 s on 4 vCPUs (AMD EPYC).", "r²SCAN single point (6 atoms, 800 k-points): 7 s on 4 vCPUs (AMD EPYC).", "Together these used 2.5 vCPU-minutes."]}}